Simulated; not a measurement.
{"formula": "Hg4SiS6", "space_group": "Cc", "property": "spin–orbit splittings at the band edges", "method": {"name": "r²SCAN with spin–orbit coupling", "program": "dft", "known_error": "In our tests on 11 semiconductors with no atom heavier than tellurium, r²SCAN's split-off energies were typically 5% under the measured ones (in Carrier and Wei, arXiv:cond-mat/0403409), while its gaps are usually too narrow, and its spin splittings have had only one test against measurement (Sakano et al., arXiv:1205.3005)."}, "notes": ["The bands, and so the gap, were made self-consistent with spin–orbit coupling, with no atom moved.", "Coordinates of k are in the reciprocal axes of the conventional cell."], "caution": "Some of these results are doubtful; see the notes after them.", "structure": {"cell": {"a": 12.466, "b": 7.19, "c": 12.462, "beta": 109.94}, "sites": [["Hg", "4a", 0, 0.0579, 0], ["Hg", "4a", 0.1292, 0.3056, 0.3461], ["Hg", "4a", 0.313, 0.3789, 0.6941], ["Hg", "4a", 0.3334, 0.0953, 0.0076], ["Si", "4a", 0.0612, 0.2324, 0.755], ["S", "4a", 0.1082, 0.4722, 0.6783], ["S", "4a", 0.1323, 0.2696, 0.9353], ["S", "4a", 0.1323, 0.0069, 0.207], ["S", "4a", 0.3187, 0.2548, 0.5051], ["S", "4a", 0.3812, 0.2592, 0.2043], ["S", "4a", 0.4415, 0.2607, 0.8854]], "relaxed_in": "r²SCAN", "starting_structure": "a measured one from the Crystallography Open Database"}, "values": {"r²SCAN_gap_without_the_coupling_eV": 0.72, "r²SCAN_gap_with_the_coupling_eV": 0.7, "valence_top_at": "near k = (0.07, 0.05, 0.09)", "conduction_bottom_at": "Γ", "valence_spin_splitting_meV": 24, "conduction_spin_splitting_meV": 0, "conduction_spin_splitting_coefficient_α_eV_Å": 0.12}, "ground_state": {"method": "r²SCAN", "program": "dft", "energy_above_hull_meV_per_atom": 13, "magnetic_order": "none"}, "notes_on_the_results": {"notes": ["r²SCAN's gap with the coupling, 0.70 eV, is well under HSE06's with spin–orbit coupling, 1.27, which can make the spin splittings many times too large.", "Without the coupling, neither edge is a threefold level that lies clear of the other bands, so no split-off energy is given.", "Spins at the valence edge: the band's two branches lie 24 meV apart. The edge lies 0.086 Å⁻¹ from Γ, where time reversal makes them meet, and 18 meV higher than the band there. The mean of the two branches is higher at the edge too, and without the coupling the edge already lies 0.10 Å⁻¹ from Γ. So it has been moved by something besides the splitting, and no linear coefficient describes it. Close to Γ the band's branches part by 2αk, with α of 0.58 eV Å along [0 1 0], 0.10 roughly along [2 0 3], and next to nothing at right angles to both, which doesn't count as the edge's.", "Spins at the conduction edge: the band's two branches lie within 1 meV of each other. Near Γ they part by 2αk, with a linear coefficient α of 0.12 eV Å along [2 0 −1] and next to nothing across it. The spins keep mostly to one axis, along [0 1 0]. Their component along it makes up 100% of their squared length, with each direction of k weighted by its splitting squared. Rashba's pattern makes up 45% of the spins' squared length, with the same weights.", "The remaining notes are on the crystal's structure and ground state.", "Without spin–orbit coupling, a narrow gap in r²SCAN of a compound of Sb, Te, Hg or Tl can be too wide as well as too narrow."]}, "run_times": {"this_property": ["r²SCAN+SOC single point with band energies (22 atoms, 32 k-points, with a search for the band edges over many further k-points): 2.7 min on 16 vCPUs (AMD EPYC)."]}}